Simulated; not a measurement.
{"step": "Ti(C6H6)2(NH3)* → Ti(C6H6)2* + NH3*", "abbreviations": {"C6H6": "benzene, C6H6"}, "face": "TiN(100)", "about": "Part of a network of reactions for the thermal atomic layer deposition of TiN on itself. The slab was cut from the crystal at rev-vdW-DF2's lattice (a = 4.230 Å), and is 6.4 Å thick, with its lowest 50% of atoms held and N and Ti outermost. In rev-vdW-DF2 it had the lowest surface energy of 6 endings with the film's own formula, of 6 low-index faces that aren't polar, each in its smallest cell. In rev-vdW-DF2's tests of this slab with Cl, CO and an adatom, a finer k-mesh than the energies' moved an energy of adsorption by up to 0.03 eV (1.4%), a wider cell (where the site was the same) by 0.010 eV (0.5%), and more held layers by 0.12 eV (6.2%), where the percentages are of those energies' mean size. Its low work function can bring the program's warning of density in the vacuum, but 7.5 Å more vacuum moved the energies of NH₃, NH₂ and Br by under 0.001 eV (0.1% of their binding). Vibrations are taken on a rigid slab, so by the reduced mass the stretch of a bond to one of its N, other than H's, can be a quarter or more too low.", "method": "Plane-wave PAW DFT in our DFT code. rev-vdW-DF2 made the structures and vibrations, from starts that learned potentials proposed, and r²SCAN+rVV10, optB88-vdW and RPBE are single points on those structures. optB88-vdW is close kin to rev-vdW-DF2, so their agreement shows little, and RPBE has no dispersion, so it binds large fragments too weakly. A star marks what is adsorbed. Each fragment is alone in its cell on a clean face, where a film that grows is crowded and rough. Energies are electronic, with no zero-point energy unless they say so. The slab is Ti60N60, with its lowest 60 atoms held, in a cell of 1.34 nm² by 27.5 Å, with a dipole correction. Its k-mesh is 2×2 shifted for structures and 2×2 shifted for energies, which are extrapolated from a Gaussian smearing of 0.2 eV. Each energy had a search for lower electronic states. rev-vdW-DF2's also tested for a magnet, and the other methods have spin only where it found one. Wavenumbers are with the slab held still, so by the reduced mass the stretch of a bond to one of its atoms is too low, by up to about half where that atom is much the lighter. Reactants and products are each at their lowest found, and apart, from runs that aren't among those timed here. For a metal complex that any cycle doses, a whole silane, H2, O2, O3 and N2O, that is only among the forms in which it lands from the gas. Atoms count as bonded within 1.22 times the sum of their covalent radii plus 0.1 Å, and hollows of different stacking aren't told apart.", "search": "The learned potential PET-MAD began 18 scans and 40 guesses with the bonds half made, and refined the lowest, which it also tried at 24 other places. Another learned potential climbed from 32 copies of the lowest tops. DFT tried 3 of the lowest paths, and a lower one may exist. Moves between sites and conformers are taken to be faster than the step. One calculator jumped between all these structures, which is the likely cause of any warning on its trajectory's energy.", "known_errors": ["Against 15 barriers of small molecules on Ru, Rh, Ir and NiAl, derived from measurements (three are those of functionals that match molecular beams, one of them RPBE), the mean absolute error was 0.41 eV (46% of the mean size) in rev-vdW-DF2, 0.50 (55%) in r²SCAN+rVV10, 0.35 (39%) in optB88-vdW and 0.16 (18%) in RPBE. On average rev-vdW-DF2 put the 7 from the gas 0.56 eV (77%) too low, the 5 splittings on the surface 0.29 eV (31%) too low and the 3 recombinations 0.28 eV (22%) too high. In rev-vdW-DF2, 29 differences between them of over 0.2 eV (0.87 on average) were 58% off, and 86% had the right sign. So rev-vdW-DF2 missed our pass mark (0.2 eV and 25%, with differences under 50% off and 85% right in sign). RPBE met it. Trends between faces are barely tested. No measured case had a halogen, a precursor or a large ligand, or was on Mo or a silicide.", "In all 26 whole reactions that were checked against tabulated enthalpies (of metal halides, carbonyls and RuO₄), all four methods put the way from the gaseous precursor to the film too far uphill, by a mean 1.6 to 1.9 eV a molecule (47% to 57% of the mean size). Their spread doesn't show this error, and how it's shared among the steps is unknown.", "A random 162 steps were searched again on PET-MAD alone, about three times as hard and from another seed. In rev-vdW-DF2 its top was over 0.1 eV lower (about 14% of a typical barrier) in 24, and that much higher in 11. Only 10 of the lower ones were converged saddles that lead to the products, and those were at most 0.5 eV lower.", "As a test of the program alone, VASP made r²SCAN+rVV10 single points on the same structures for 1099 steps of smaller fragments without spin. Its barriers differed from our DFT code's by a mean 0.004 eV (0.6% of their mean size), and by at most 0.03."], "outcome": "The top is a saddle that was converged on DFT's forces, with a negative curvature along its mode. DFT relaxations from its two sides gave the structures before and after it. Those could stop at 0.05 eV/Å, so either may be a shelf and no true minimum.", "top_above_the_reactants_eV": {"rev-vdW-DF2": 0.21, "r²SCAN+rVV10": 0.17, "optB88-vdW": 0.17, "RPBE": -0.04, "range": "0.25 eV, 169% of their mean size (0.04 eV without RPBE)"}, "reaction_energy_eV": {"r²SCAN+rVV10": -0.92, "optB88-vdW": -0.82, "RPBE": -0.75, "signs": "agree"}, "rates": {"about": "By transition-state theory, at kT/h over the highest in free energy of the top and the two sides, with no tunnelling, diffusion or count of equivalent paths. Where two fragments meet, a constant is per site, and is to be multiplied by both coverages. The adsorbate's atoms vibrate harmonically on a rigid slab, with imaginary modes and those under 50 cm⁻¹ raised to that, which understates the entropy of what is loosely bound.", "°C": [200, 300, 400], "forward": {"rev-vdW-DF2_zero_point_change_to_the_top_eV": -0.05, "rev-vdW-DF2_prefactor_over_the_top_at_300_°C_per_s": "3.1e+12", "log10_rate_constant_per_s": {"rev-vdW-DF2": [10.8, 11.1, 11.4], "r²SCAN+rVV10": [11.2, 11.4, 11.6], "optB88-vdW": [11.2, 11.4, 11.6], "RPBE": [13.0, 13.1, 13.1], "range": [2.2, 2.0, 1.7], "range_without_RPBE": [0.4, 0.3, 0.2]}}, "backward": {"rev-vdW-DF2_zero_point_change_to_the_top_eV": 0.0, "rev-vdW-DF2_prefactor_over_the_top_at_300_°C_per_s": "1.3e+12", "log10_rate_constant_per_s": {"rev-vdW-DF2": [1.1, 3.0, 4.4], "r²SCAN+rVV10": [0.5, 2.5, 4.0], "optB88-vdW": [1.5, 3.4, 4.7], "RPBE": [4.1, 5.7, 6.7], "range": [3.6, 3.2, 2.7], "range_without_RPBE": [1.0, 0.9, 0.7]}}}, "in_rev-vdW-DF2": {"apart": {"Ti(C6H6)2(NH3)*": "no bond to the slab", "Ti(C6H6)2*": "no bond to the slab", "NH3*": "N to 1 Ti"}, "along_the_path": {"before": {"eV_against_the_top_on_the_structures_mesh": -0.11, "parting_Ti1–N26_Å": 2.41, "bonded": "no bond to the slab"}, "top": {"eV_against_the_top_on_the_structures_mesh": 0.0, "parting_Ti1–N26_Å": 3.0, "bonded": "no bond to the slab"}, "after": {"eV_against_the_top_on_the_structures_mesh": -0.75, "parting_Ti1–N26_Å": 4.02, "bonded": "N to 1 Ti"}}, "at_the_top": {"bonds_to_the_slab_Å": "none, and the nearest contact is 2.15 Å", "own_bonds_Å": {"Ti1–C2": 2.26, "Ti1–C4": 2.25, "C2–C4": 1.43, "Ti1–C6": 2.27, "C4–C6": 1.43, "Ti1–C8": 2.33, "C6–C8": 1.42, "Ti1–C10": 2.34, "C8–C10": 1.42, "Ti1–C12": 2.3, "C2–C12": 1.42, "C10–C12": 1.42, "Ti1–C14": 2.26, "Ti1–C16": 2.3, "C14–C16": 1.42, "Ti1–C18": 2.33, "C16–C18": 1.42, "Ti1–C20": 2.33, "C18–C20": 1.42, "Ti1–C22": 2.28, "C20–C22": 1.42, "Ti1–C24": 2.25, "C14–C24": 1.43, "C22–C24": 1.43}, "bader_charge_e": -0.02, "bader_charges_e": {"Ti1": 1.43, "C2": -0.14, "C4": -0.13, "C6": -0.14, "C8": -0.14, "C10": -0.15, "C12": -0.16, "C14": -0.14, "C16": -0.17, "C18": -0.16, "C20": -0.14, "C22": -0.14, "C24": -0.13, "N26": -1.13}, "work_function_eV": {"clean": 3.18, "with_it": 3.05}, "largest_move_of_a_slab_atom_Å": 0.03, "wavenumbers_cm-1": "129i 29 38 46 50 62 63 80 114 162 169 191 243 248 279 294 358 391 395 400 406 428 430 438 502 571 578 595 596 602 608 660 700 713 739 747 760 773 810 815 821 827 860 864 949 951 975 976 989 990 998 1014 1091 1103 1113 1116 1125 1133 1298 1301 1375 1383 1398 1401 1410 1413 1416 1429 1478 1485 1548 1551 3019 3026 3097 3099 3099 3103 3109 3115 3118 3121 3129 3135 3263 3465 3541", "structure_Å": "Ti1 0.00 0.00 4.34; C2 0.29 -2.22 4.64; H3 -0.47 -2.99 4.67; C4 0.67 -1.54 5.84; H5 0.21 -1.81 6.78; C6 1.66 -0.51 5.80; H7 1.95 0.00 6.71; C8 2.30 -0.22 4.57; H9 3.04 0.58 4.53; C10 1.93 -0.91 3.39; H11 2.43 -0.65 2.45; C12 0.91 -1.89 3.40; H13 0.66 -2.43 2.48; C14 -2.15 -0.63 4.63; H15 -2.55 -1.64 4.68; C16 -2.09 0.05 3.38; H17 -2.46 -0.41 2.47; C18 -1.60 1.38 3.36; H19 -1.56 1.93 2.41; C20 -1.14 2.02 4.54; H21 -0.70 3.01 4.49; C22 -1.15 1.33 5.78; H23 -0.80 1.82 6.69; C24 -1.69 0.01 5.83; H25 -1.75 -0.51 6.78; N26 1.31 2.02 2.54; H27 2.33 2.02 2.45; H28 0.90 2.94 2.49; H29 0.86 1.32 1.93"}}, "notes": ["Ti(C6H6)2* is taken as it lands from the gas, with no full bond from its Ti to the slab. A form with one may be much lower, and may be the one in which it lands on another face.", "Whatever has over nine atoms other than H is in a wider cell than the rest. Each energy is taken against its own cell's clean slab.", "In RPBE the top lies below the reactants or the products, so the barrier is only the rise to the higher of those."], "run_times": ["a search for a fragment's poses with the learned potential PET-MAD (149 atoms): 1,021 s on 16 vCPUs (AMD EPYC).", "a search for a step's saddles with the learned potential PET-MAD (149 atoms): 3,699 s on 16 vCPUs (AMD EPYC).", "rev-vdW-DF2 search for a saddle and its ends in our DFT code, with the learned potential PET-MAD choosing the steps, 2 runs (149 atoms): 1,288 to 1,889 s each on 16 vCPUs (AMD EPYC, Intel Xeon).", "rev-vdW-DF2 relaxation of a slab in our DFT code (120 atoms): 53 s on 16 vCPUs (AMD EPYC).", "rev-vdW-DF2 single point on a slab in our DFT code, with a search for lower electronic states, 3 runs (120 to 149 atoms): 42 to 1,147 s each on 16 vCPUs (AMD EPYC, Intel Xeon).", "r²SCAN+rVV10 single point on a slab in our DFT code, with a search for lower electronic states, 2 runs (120 to 149 atoms): 220 to 413 s each on 16 vCPUs (AMD EPYC, Intel Xeon).", "optB88-vdW single point on a slab in our DFT code, with a search for lower electronic states, 2 runs (120 to 149 atoms): 50 to 58 s each on 16 vCPUs (AMD EPYC).", "RPBE single point on a slab in our DFT code, with a search for lower electronic states, 2 runs (120 to 149 atoms): 42 to 84 s each on 16 vCPUs (AMD EPYC, Intel Xeon).", "searches for saddles and their ends with a learned potential, and not DFT (149 atoms): 20 s on one shared H100.", "rev-vdW-DF2 force constants of an adsorbate by finite differences in our DFT code, 5 runs (149 atoms): 1,141 to 2,647 s each on 16 vCPUs (AMD EPYC, Intel Xeon)."]}